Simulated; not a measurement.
{"formula": "C12H18BaN8O10", "space_group": "C2", "property": "relaxed structure and formation energy", "method": {"name": "r²SCAN+rVV10", "program": "dft", "known_error": "On molecular and organic crystals with hydrogen in our tests, none with a Hubbard U, it put 14 formation energies 0.1 eV per atom below their measured enthalpies, and made volumes 5% too small, on average. Its competing phases and elements may have used any of our builds. Put on one zero, their energies agreed within 0.13 meV per atom in nine of ten, but about one magnetic run in fifty ended in another state."}, "notes": ["The hull is built from a list of measured and predicted phases of these elements, in the same method. Most of those were relaxed by a learned potential and then loosely by DFT, which in a few left the potential's cell as it was.", "The formation energy leaves out zero-point energy, which matters with so much hydrogen, and in our tests those of compounds rich in N–H bonds lay 0.06 to 0.19 eV per atom below their measured enthalpies.", "An organic compound can lie far above the hull and still keep, since its bonds change only over high barriers.", "The groups are judged by their atoms' distances, and leave out bonds to metals.", "A label such as C1 counts that element's sites, in the structure's order.", "The formation energy is relative to bcc Ba, graphite, O₂ molecules, N₂ molecules and H₂ molecules.", "Our list of phases has no other structure of this formula, so none was compared.", "The gap in r²SCAN+rVV10 is typically 20 to 30% too narrow, by our tests."], "structure": {"cell": {"a": 24.65, "b": 4.641, "c": 8.18, "beta": 103.92}, "sites": [["Ba", "2a", 0, 0.0157, 0], ["C", "4c", 0.0459, 0.4013, 0.3202], ["C", "4c", 0.0859, 0.5329, 0.4742], ["C", "4c", 0.1433, 0.579, 0.4379], ["C", "4c", 0.1857, 0.6966, 0.5834], ["C", "4c", 0.2228, 0.9868, 0.7855], ["C", "4c", 0.2387, 0.5977, 0.6521], ["O", "4c", 0.0213, 0.1706, 0.3399], ["O", "4c", 0.0408, 0.5307, 0.1826], ["O", "4c", 0.0831, 0.7609, 0.8668], ["O", "4c", 0.1218, 0.0471, 0.0711], ["O", "4c", 0.1677, 0.6765, 1.0123], ["N", "4c", 0.0897, 0.346, 0.6246], ["N", "4c", 0.1251, 0.8257, 0.9845], ["N", "4c", 0.1764, 0.9416, 0.668], ["N", "4c", 0.2386, 0.2845, 0.2203], ["H", "4c", 0.052, 0.243, 0.6153], ["H", "4c", 0.0683, 0.7403, 0.4991], ["H", "4c", 0.0971, 0.4721, 0.7322], ["H", "4c", 0.1215, 0.1871, 0.6368], ["H", "4c", 0.137, 0.7236, 0.3293], ["H", "4c", 0.1584, 0.3741, 0.3996], ["H", "4c", 0.199, 0.273, 0.1467], ["H", "4c", 0.2302, 0.161, 0.875], ["H", "4c", 0.2385, 0.9171, 0.3795]], "relaxed_in": "r²SCAN+rVV10", "before_relaxation": {"source": "a measured one from the Crystallography Open Database", "space_group": "C2", "cell": {"a": 24.906, "b": 4.723, "c": 8.318, "beta": 105.43}, "sites": [["Ba", "2a", 0, 0, 0], ["C", "4c", 0.0458, 0.3948, 0.3165], ["C", "4c", 0.0856, 0.5286, 0.4702], ["C", "4c", 0.1424, 0.5789, 0.4377], ["C", "4c", 0.1853, 0.6994, 0.583], ["C", "4c", 0.2223, 0.988, 0.7819], ["C", "4c", 0.238, 0.6045, 0.6525], ["O", "4c", 0.0218, 0.1706, 0.3374], ["O", "4c", 0.0408, 0.5178, 0.1803], ["O", "4c", 0.0808, 0.7657, 0.861], ["O", "4c", 0.1233, 0.005, 0.0742], ["O", "4c", 0.1636, 0.6477, 0.9931], ["N", "4c", 0.0903, 0.3491, 0.6194], ["N", "4c", 0.1239, 0.8051, 0.978], ["N", "4c", 0.1758, 0.9395, 0.6646], ["N", "4c", 0.2392, 0.2877, 0.2217], ["H", "4c", 0.058, 0.2615, 0.6111], ["H", "4c", 0.0703, 0.7124, 0.4901], ["H", "4c", 0.0986, 0.457, 0.7104], ["H", "4c", 0.117, 0.2209, 0.6263], ["H", "4c", 0.1377, 0.7071, 0.3439], ["H", "4c", 0.1561, 0.4005, 0.4065], ["H", "4c", 0.2062, 0.2779, 0.1559], ["H", "4c", 0.2278, 0.1387, 0.8564], ["H", "4c", 0.2451, 0.9466, 0.3795]]}}, "values": {"formation_energy_eV_per_atom": -0.502, "energy_above_hull_meV_per_atom": 292, "cohesive_energy_eV_per_atom": 4.66, "band_gap_eV": 3.23, "gap_is_direct": true, "least_direct_gap_eV": 3.23, "density_g_per_cm3": 2.09, "volume_Å3_per_atom": 9.27, "magnetic_order": "none", "covalent_groups_of_non_metals_per_formula_unit": {"C6H9N3O2": 2, "NO3": 2}, "dimensions_of_bonding": 1, "is_polar": true, "nearest_neighbours_Å": {"N–H": 1.02, "C–H": 1.08, "O–N": 1.23, "C–O": 1.26, "C–N": 1.32, "C–C": 1.37, "Ba–O": 2.75}, "neighbours": {"Ba": "10 O at 2.75 to 2.92 Å", "C1": "2 O at 1.26 Å (125° apart) and 1 C at 1.53 Å", "C2": "1 H at 1.09 Å, 1 N at 1.49 Å and 2 C at 1.53 Å", "C3": "2 H at 1.09 Å (107° apart) and 2 C at 1.49 and 1.53 Å (C–C–C 114°)", "C4": "2 C at 1.37 and 1.49 Å and 1 N at 1.38 Å", "C5": "1 H at 1.08 Å and 2 N at 1.32 and 1.35 Å (N–C–N 111°)", "C6": "1 H at 1.08 Å, 1 N at 1.37 Å and 1 C at 1.37 Å (N–C–C 106°)", "O1": "1 C at 1.26 Å and 1 Ba at 2.80 Å", "O2": "1 C at 1.26 Å and 2 Ba at 2.75 and 2.87 Å", "O3 and O4": "1 N at 1.26 to 1.27 Å and 1 Ba at 2.80 to 2.92 Å", "O5": "1 N at 1.23 Å", "N1": "3 H (1 at 1.03, 1 at 1.04 and 1 at 1.06 Å) and 1 C at 1.49 Å", "N2": "3 O (1 at 1.23, 1 at 1.26 and 1 at 1.27 Å)", "N3": "2 C at 1.32 and 1.38 Å (106° apart)", "N4": "1 H at 1.02 Å and 2 C at 1.35 and 1.37 Å (C–N–C 108°)", "H1 and H3": "1 N at 1.03 to 1.04 Å, facing 1 O at 1.82 to 1.96 Å (N–H···O 156 to 157°)", "H2, H5, H6, H8 and H9": "1 C at 1.08 to 1.09 Å", "H4": "1 N at 1.06 Å, facing 1 N at 1.74 Å (N–H···N 176°)", "H7": "1 N at 1.02 Å, facing 1 O at 2.13 Å (N–H···O 149°)"}, "shortest_distances_of_other_pairs_Å": {"Ba–C": 3.15, "Ba–N": 3.24}, "lowest_mixture_of_other_formulas": [{"formula": "NH4CH2O2N", "space_group": "Ibam", "share_of_atoms": 0.533, "formation_energy_eV_per_atom": -0.731, "structure_is_from": "the Materials Project"}, {"formula": "C", "share_of_atoms": 0.161}, {"formula": "NH4HCO3", "space_group": "Pccn", "share_of_atoms": 0.153, "formation_energy_eV_per_atom": -0.965, "structure_is_from": "the Materials Project"}, {"formula": "BaCO3", "space_group": "Pnma", "share_of_atoms": 0.102, "formation_energy_eV_per_atom": -2.494, "structure_is_from": "the Materials Project"}, {"formula": "N2", "space_group": "P4_2/mnm", "share_of_atoms": 0.051, "formation_energy_eV_per_atom": -0.047, "structure_is_from": "the Materials Project"}], "energy_above_that_mixture_meV_per_atom": 292}, "measured": ["Measured at 295 K: a = 24.906 Å, b = 4.723 Å, c = 8.318 Å and β = 105.43° (Arularasan et al., Acta Crystallographica E, 2013; COD 2238803). The relaxed volume is 3.7% smaller. In the measured cell, the relaxed fractional coordinates put every atom within 0.23 Å of its measured place."], "notes_on_the_results": {"notes": ["DFT reaches this structure both by itself and after a learned potential has taken the relaxation's first steps. No distortion of lower symmetry was looked for, except any that an order of spins or orbitals brings, so the crystal may be unstable against one.", "Through its 10 O, Ba shares edges with 2 Ba and 2 N. Through its 3 O, N2 shares an edge with 1 Ba. That count leaves out C.", "The strongest bonds, judged by their lengths, form chains, and the shortest contact between those is O–H at 1.82 Å. Between atoms other than H it is O–N at 2.80 Å.", "No moments survive from a start with parallel spins.", "The band gap is direct, at a point near k = (0.11, 0.48, 0). The conduction bands are as low at the zone-boundary point k = (0.5, 0.5, 0), to within 0.01 eV. Here k is in the reciprocal axes of the conventional cell."]}, "run_times": {"relaxation_and_ground_state": ["The learned potential PET-MAD, first guess at the structure, which DFT may not use (49 atoms): 31 s on 4 vCPUs (AMD EPYC).", "r²SCAN+rVV10 single point, 2 runs (49 atoms, 25 k-points, spin-polarised): 18 to 21 s each on 16 vCPUs (AMD EPYC).", "r²SCAN+rVV10 relaxation, 4 runs (49 atoms): from 17 s (15 k-points, 7 steps) to 86 s (15 k-points, 12 steps) on 16 vCPUs (AMD EPYC), summing to 2.9 min.", "r²SCAN+rVV10 single point with band energies, 2 runs (49 atoms, 25 k-points): 17 s (bands at 18 k-points) and 33 s (bands at 75 k-points) on 16 vCPUs (AMD EPYC).", "Together these used 71 vCPU-minutes."]}}